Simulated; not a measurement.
{"formula": "TiMn2Ga3", "space_group": "Cmmm", "property": "magnetic ground state among collinear orders", "method": {"name": "r²SCAN", "program": "dft", "known_error": "On metals of V to Ni other than oxides and halides in our tests, it told rightly whether a magnet has a net moment or is an antiferromagnet in 82 of 96, made strong magnets' net moments 14% too large on average, and gave moments to 13 of 22 that have no magnetic order. Its competing phases and elements may have used any of our builds. Put on one zero, their energies agreed within 0.13 meV per atom in nine of ten, but about one magnetic run in fifty ended in another state."}, "notes": ["The moments are spins alone, and a site's is that within a sphere whose radius is about 0.4 of its atom's shortest bond.", "Plain r²SCAN's moments in the antiferromagnetic metals that we tested were about right where the measured ones are large, but 1 to 2 μB too high where those are about 2 μB or less. Plain r²SCAN also gives moments, small or large, to many metals that have no magnetic order.", "r²SCAN's large moments on Mn made several metals' volumes over 5% too large in our tests."], "caution": "Some of these results are doubtful; see the notes after them.", "structure": {"cell": {"a": 3.934, "b": 11.953, "c": 3.757}, "sites": [["Ti", "2a", 0, 0, 0], ["Mn", "4i", 0, 0.3303, 0], ["Ga", "2c", 0.5, 0, 0.5], ["Ga", "4j", 0, 0.1706, 0.5]], "relaxed_in": "r²SCAN", "starting_structure": "a calculated one from the Alexandria database"}, "values": {"magnetic_order": "antiferromagnetic", "kind_of_order_is_decided_in_this_method": true, "net_moment_μB_per_formula_unit": 0.0, "site_moments_μB": {"Ti": [0.78, -0.78], "Mn": [3.48, -3.48]}, "list_of_orders": [{"order": "parallel spins", "energy_meV_per_magnetic_atom": 0}, {"order": "spins opposed in all of the Mn–Mn pairs at 2.68 Å, none at 3.86 Å, none at 3.88 Å and none at 3.99 Å", "energy_meV_per_magnetic_atom": 9.0}, {"order": "spins opposed in none of the Mn–Mn pairs at 2.68 Å, none at 3.86 Å, half at 3.88 Å and none at 3.99 Å", "energy_meV_per_magnetic_atom": 13.2}, {"order": "the ground state's order (spins opposed in none of the Mn–Mn pairs at 2.68 Å, none at 3.86 Å, all at 3.88 Å and none at 3.99 Å)", "energy_meV_per_magnetic_atom": 17.6}]}, "ground_state": {"method": "r²SCAN", "program": "dft", "energy_above_hull_meV_per_atom": 17}, "notes_on_the_results": {"notes": ["By their coarse meshes of k-points, the list's energies can be several meV off.", "Spins are parallel out to 2.75 Å, and opposed in all of the Mn–Mn pairs at 3.76 Å and in none at 3.93 Å. The spins form alternating (001) layers, 3.8 Å apart.", "This is the lowest state found from 14 collinear starts. The list's distances and energies, per Mn, are from rougher runs with fewer k-points, on the structure relaxed from parallel spins. With the two compared states relaxed and with the full k-points, this state lies 11.8 meV per Mn below parallel spins. The list leaves out further states, from +31 up.", "This order ends lower than in the list, after a relaxation that strains the crystal by up to 3.2%."]}}